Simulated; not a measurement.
{"formula": "MnPt14Ga", "space_group": "Amm2", "property": "Bader charges", "method": {"name": "r²SCAN, with Bader's analysis of the density", "program": "our DFT code", "known_error": "In our tests on over 100 crystals, our DFT code's and VASP's mean charges of an element differed by 0.01 e in the median, and by about 0.3 e at most, in perchlorates, where our DFT code's match a calculation with all the electrons."}, "notes": ["Sites are numbered by element in the order of the structure's list, and are given only where an element's atoms differ by 0.05 e or more.", "A Bader charge is not an oxidation state: in a salt it's usually smaller, and in an alloy it also counts how the atoms share the space.", "Our own script averages the atoms' charges, and gives any maximum of the density on a bond between two like atoms of a non-metal or metalloid to those atoms.", "Electrons between the atoms, as in an electride, count as an atom's unless the density has a maximum there.", "The values leave out spin–orbit coupling.", "The remaining notes are on the crystal's structure and ground state.", "r²SCAN can give a metal moments that are too large, or that the real one lacks, and can choose the wrong order."], "caution": "The crystal's structure or ground state is in some doubt; see the notes after the results.", "values": {"mean_charges_e": {"Mn": 1.07, "Pt": -0.14, "Ga": 0.86}, "charges_of_unlike_sites_e": {"Pt1": -0.04, "Pt2": -0.04, "Pt3": -0.07, "Pt4": -0.04, "Pt5": -0.36, "Pt6": -0.02, "Pt7": -0.23}, "mean_basin_volumes_Å3": {"Mn": 9.6, "Pt": 16.0, "Ga": 10.6}}, "structure": {"cell": {"a": 9.365, "b": 5.495, "c": 9.492}, "sites": [["Mn", "2a", 0, 0, 0], ["Pt", "2b", 0.5, 0, 0.0753], ["Pt", "2b", 0.5, 0, 0.5761], ["Pt", "4c", 0.2468, 0, 0.8117], ["Pt", "4c", 0.2489, 0, 0.3093], ["Pt", "4d", 0, 0.2479, 0.2569], ["Pt", "4e", 0.5, 0.2501, 0.3269], ["Pt", "8f", 0.2362, 0.2481, 0.5606], ["Ga", "2a", 0, 0, 0.5014]], "relaxed_in": "r²SCAN", "starting_structure": "a calculated one from the Alexandria database"}, "ground_state": {"method": "r²SCAN", "program": "our DFT code", "energy_above_hull_meV_per_atom": 61, "magnetic_order": "antiferromagnetic"}, "notes_on_the_results": {"notes": ["The remaining notes are on the crystal's structure and ground state.", "The crystal's relaxation moved far from the starting structure."]}, "run_times": {"this_property": ["Our DFT code, r²SCAN single point with Bader charges (32 atoms, 320 k-points, spin-polarised): 13 min on 16 vCPUs (Intel Xeon)."]}}